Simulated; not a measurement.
{"formula": "YMgRh2", "space_group": "Fm-3m", "property": "relaxed structure and formation energy", "method": {"name": "r²SCAN", "program": "dft", "known_error": "On alloys and other crystals with few anions or none in our tests, it missed measured formation enthalpies by 0.05 eV per atom and volumes by 1.5% on average. Its competing phases and elements may have used any of our builds. Put on one zero, their energies agreed within 0.13 meV per atom in nine of ten, but about one magnetic run in fifty ended in another state."}, "notes": ["A learned potential took the relaxation's first steps, and DFT finished it. No distortion of lower symmetry was looked for, except any that an order of spins or orbitals brings, so the crystal may be unstable against one.", "The hull is built from a list of measured and predicted phases of these elements, in the same method. Most of those were relaxed by a learned potential and then loosely by DFT, which in a few left the potential's cell as it was.", "In our tests the cohesive energies of 22 transition metals missed by 0.4 eV per atom on average, and a compound carries its elements' errors in proportion.", "The states at the Fermi level are averaged over about 0.1 eV.", "The formation energy is relative to hcp Y (ferromagnetic in r²SCAN, unlike the real metal; the moments lower that metal by about 40 meV per Y atom), hcp Mg and fcc Rh.", "Our list of phases has no other structure of this formula, so none was compared.", "The relaxed crystal is itself among the listed phases, one from the Materials Project."], "values": {"formation_energy_eV_per_atom": -0.704, "energy_above_hull_meV_per_atom": 0, "cohesive_energy_eV_per_atom": 4.88, "band_gap_eV": 0.0, "states_at_fermi_level_per_eV_per_atom": 0.43, "unenhanced_sommerfeld_coefficient_mJ_per_K2_per_mol_of_atoms": 1.0, "density_g_per_cm3": 7.62, "volume_Å3_per_atom": 17.39, "magnetic_order": "none", "dimensions_of_bonding": 3, "is_polar": false, "nearest_neighbours_Å": {"Mg–Rh": 2.83, "Y–Rh": 2.83}, "neighbours": {"Y": "8 Rh at 2.83 Å and 6 Mg at 3.26 Å", "Mg": "8 Rh at 2.83 Å and 6 Y at 3.26 Å", "Rh": "4 Y at 2.83 Å, 4 Mg at 2.83 Å and 6 Rh at 3.26 Å"}, "lowest_mixture_of_other_formulas": [{"formula": "YMg2Rh3", "space_group": "P-3m1", "share_of_atoms": 0.5, "formation_energy_eV_per_atom": -0.634, "structure_is_from": "our own calculations"}, {"formula": "Y2MgRh3", "space_group": "P-3m1", "share_of_atoms": 0.5, "formation_energy_eV_per_atom": -0.768, "structure_is_from": "Alexandria"}], "energy_above_that_mixture_meV_per_atom": -2}, "structure": {"cell": {"a": 6.529}, "sites": [["Y", "4a", 0, 0, 0], ["Mg", "4b", 0.5, 0.5, 0.5], ["Rh", "8c", 0.25, 0.25, 0.25]], "relaxed_in": "r²SCAN", "before_relaxation": {"source": "a calculated one from the Alexandria database", "space_group": "Fm-3m", "cell": {"a": 6.581}, "sites": [["Y", "4a", 0, 0, 0], ["Mg", "4b", 0.5, 0.5, 0.5], ["Rh", "8c", 0.25, 0.25, 0.25]]}}, "notes_on_the_results": {"notes": ["No lower state came from starting with parallel spins."]}, "run_times": {"relaxation_and_ground_state": ["The learned potential PET-MAD, first guess at the structure, which DFT may not use (4 atoms): 13 s on 4 vCPUs (AMD EPYC).", "r²SCAN single point, 4 runs (4 atoms): from 4 s (8×8×8 k-mesh, light settings) to 7 s (5×5×5 k-mesh, spin-polarised) on 4 vCPUs (AMD EPYC), summing to 22 s.", "r²SCAN relaxation, 2 runs (4 atoms): 6 s (8×8×8 k-mesh, 4 steps) and 13 s (15×15×15 k-mesh, 5 steps) on 4 vCPUs (AMD EPYC).", "r²SCAN single point with band energies (4 atoms, 9×9×9 k-mesh, bands at 108 k-points): 6 s on 4 vCPUs (AMD EPYC).", "Together these used 4.0 vCPU-minutes."]}}